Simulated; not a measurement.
{"material": "amorphous SiO₂/largely crystalline HfO₂ with an oxide layer of 75% La and 25% Nb", "family": "dipole layers between amorphous silica and largely crystalline hafnia", "design": {"dopant": "Nb", "codopant": "La", "share": 75}, "added_cations_1e14_per_cm2": {"La": 5.44, "Nb": 1.81}, "method": "Learned potentials made this structure. NEP89 quenched the two films, and PET-MAD relaxed them, and then, with every mass set to 25 u, melted the middle of the stack at 5000 K, held it at 3200 K for 4.5 ps, cooled it to 1400 K in 9 ps and then to 100 K, and relaxed it. r²SCAN at 500 eV (PAW, Γ point, dipole correction) then relaxed it for up to 12 steps, towards 0.12 eV/Å. Atoms tagged 0 stayed where the potentials put them, and those tagged 2 moved as one body. The undoped stacks' and crystalline oxides' values were calculated beforehand in the DFT code, with the same PAW files. A threshold shift is the vacuum step of a blank, which is the same stack with a layer of HfO₂, less this stack's.", "check_against_measurements": "This method missed its check: for six elements, differences between mean shifts were 0.32 V off, where 0.25 was allowed and predicting no change gives 0.44. That supports a large change's direction, and not its size. The other quantities are unchecked. No measured shift was compared for Nb.", "limits": "There is no silicon channel, gate metal or fixed charge, and the layer was put at the interface by hand. The potentials have no explicit long-range electrostatics. PET-MAD's energies favour large dipoles more than r²SCAN's do, so it probably exaggerates differences between layers. The slab's free faces can set its gap. The melt's height is fixed by an assumed volume for each oxide, which the added thickness mostly repeats.", "note": "This is one small glass. Its step scatters from glass to glass by 0.6 to 1.2 V, depending on the layer, so only the mean of many is a prediction. A state's shares are as the DFT code divides it among the atoms, and another division would give other shares.", "zero_of_the_shifts": "The blank only adds HfO₂ to HfO₂, which should shift nothing, yet its vacuum step lies 0.26 ± 0.05 V from that of the stack with no layer, for an unknown cause. So the zero of these shifts is unsure by about that much, and those from the blank were mostly more negative than the measured ones.", "threshold_shift_of_all_cells_V": {"mean": -0.548, "standard_error": 0.065, "cells": 128, "mean_from_the_stack_with_no_layer": -0.283}, "r2SCAN": {"vacuum_step_hafnia_less_silica_eV": -0.273, "slab_gap_eV": 3.259, "highest_filled_state_shares": {"Si": 0.0, "O": 0.81, "Hf": 0.01, "La": 0.18, "Nb": 0.0}, "lowest_empty_state_shares": {"Si": 0.01, "O": 0.36, "Hf": 0.05, "La": 0.04, "Nb": 0.54}, "threshold_shift_V": -1.255, "largest_force_left_eV_per_angstrom": 1.552, "dopants": {"La": {"effective_coordination_number": 5.21, "oxygen_bond_angstrom": 2.415, "share_of_its_oxygens_on_Si": 0.62, "share_of_its_oxygens_on_Hf": 0.33}, "Nb": {"effective_coordination_number": 4.91, "oxygen_bond_angstrom": 1.943, "share_of_its_oxygens_on_Si": 0.36, "share_of_its_oxygens_on_Hf": 0.73}}, "Si_O_Si_bridges": 41, "oxygens_on_one_Si": 16, "O_O_bonds": 0}, "structure_from_the_learned_potentials": {"cell_angstrom": [10.5, 10.5, 30.0], "elements": "Si O O O O O O O O O Si O Si O O Si Si Si O O O O Si O O O O O Si O O Si O O O Si Si O O O O O O O O Si O Si O O Si Si Si O Si Si Si Si O O Si O O Si O O O Si O O Si O O O Hf Hf Hf O O Hf Hf O O O O Hf O O O Hf O O Hf O O O Hf O O Hf Hf Hf O Hf O O O O Hf O Hf O O O Hf Hf O O O O Hf O Hf O Hf O O O O Hf O O O O O O O Hf O O O O Hf Hf O O La O O La La Nb O O O La Nb O O O La O O La O O", "tags": "1011111110001011000010010010010011111100010010001011111110001100110001112112111111112222111212121212212112212222211121222121221212221121112112221111111111111111111111", "positions_angstrom": [[5.167, 5.257, 12.538], [1.604, 3.578, 8.835], [8.762, 1.69, 9.963], [0.093, 3.166, 10.89], [1.104, 5.905, 20.912], [8.424, 9.623, 10.049], [7.25, 8.342, 12.092], [4.498, 5.823, 11.128], [5.162, 9.34, 10.915], [5.848, 6.997, 9.198], [1.526, 3.075, 7.302], [8.261, 9.441, 5.571], [10.135, 1.63, 10.88], [1.726, 1.472, 7.236], [3.614, 8.474, 18.187], [7.682, 7.083, 17.377], [8.939, 3.014, 6.217], [4.393, 4.19, 7.244], [9.164, 0.213, 7.694], [5.529, 4.785, 6.185], [8.674, 0.667, 14.773], [5.599, 0.946, 6.399], [9.341, 0.075, 6.076], [0.44, 2.039, 14.472], [7.541, 5.536, 7.755], [2.897, 3.779, 6.638], [4.888, 2.342, 10.973], [0.413, 10.182, 5.814], [8.28, 0.438, 9.014], [9.672, 7.648, 11.913], [4.138, 5.215, 8.477], [7.196, 8.347, 6.203], [9.876, 6.199, 14.506], [6.65, 0.41, 12.472], [0.513, 0.488, 10.154], [10.008, 0.803, 13.921], [1.304, 9.649, 9.657], [1.739, 7.686, 12.528], [1.435, 9.415, 8.054], [3.192, 10.084, 6.166], [8.231, 4.339, 5.514], [9.63, 1.256, 12.361], [5.116, 2.912, 7.94], [6.744, 0.899, 8.729], [8.32, 6.966, 9.974], [7.1, 5.345, 6.195], [7.702, 2.66, 7.24], [7.386, 6.855, 8.699], [3.559, 7.705, 9.455], [7.171, 6.848, 5.515], [1.304, 4.132, 10.372], [4.453, 6.341, 9.608], [1.588, 2.209, 15.568], [6.727, 4.811, 12.245], [4.092, 9.236, 9.734], [8.457, 8.242, 10.986], [6.026, 9.458, 12.321], [1.708, 10.411, 6.798], [7.702, 8.119, 7.732], [9.097, 1.572, 5.425], [3.68, 2.788, 11.955], [4.41, 3.872, 12.976], [4.488, 10.1, 8.395], [6.295, 1.896, 7.538], [0.703, 8.25, 10.109], [0.406, 9.966, 13.893], [5.653, 8.899, 6.221], [4.717, 10.113, 6.786], [10.487, 3.394, 6.728], [2.603, 3.729, 11.182], [0.72, 7.227, 11.398], [0.893, 5.693, 10.714], [4.702, 5.971, 24.575], [8.969, 5.81, 20.436], [2.527, 9.958, 17.179], [6.141, 9.474, 23.048], [10.388, 2.274, 19.021], [1.2, 7.738, 19.188], [8.96, 9.505, 20.765], [7.867, 0.73, 20.48], [2.699, 7.712, 20.483], [6.494, 0.725, 18.981], [1.148, 2.4, 20.822], [8.654, 5.756, 17.746], [2.26, 5.973, 24.524], [0.891, 2.474, 23.043], [9.953, 9.473, 24.574], [5.026, 0.724, 22.757], [3.604, 5.966, 20.364], [5.265, 2.442, 19.028], [2.368, 3.67, 15.478], [10.275, 7.724, 22.76], [5.226, 9.467, 18.948], [5.027, 7.722, 22.761], [2.994, 1.556, 12.716], [10.276, 4.224, 22.759], [10.478, 9.457, 19.296], [2.26, 2.474, 24.516], [2.746, 8.775, 15.513], [8.807, 4.222, 24.152], [6.144, 2.473, 23.053], [7.579, 4.333, 20.518], [9.953, 5.973, 24.574], [7.772, 7.71, 20.466], [1.215, 9.579, 20.942], [5.026, 4.222, 22.76], [2.302, 0.721, 22.561], [7.71, 3.954, 15.223], [0.892, 5.974, 23.048], [2.261, 9.477, 24.521], [3.554, 4.221, 24.149], [7.512, 2.476, 24.53], [7.554, 4.219, 22.568], [6.394, 4.186, 18.915], [2.504, 4.312, 20.443], [10.429, 6.174, 19.079], [7.554, 0.729, 22.568], [8.913, 2.573, 20.413], [7.553, 7.723, 22.567], [4.702, 9.472, 24.572], [3.554, 0.722, 24.146], [9.224, 7.866, 18.9], [6.141, 5.972, 23.05], [0.832, 4.214, 18.984], [3.556, 7.722, 24.15], [7.511, 9.477, 24.521], [6.426, 9.356, 20.79], [2.304, 4.225, 22.562], [3.781, 9.461, 20.573], [8.806, 7.723, 24.151], [9.955, 2.472, 24.572], [10.275, 0.723, 22.756], [6.522, 6.04, 20.996], [8.232, 8.165, 16.295], [4.702, 2.471, 24.575], [3.384, 4.048, 18.334], [1.33, 0.664, 18.908], [2.653, 0.758, 20.454], [7.512, 5.974, 24.523], [3.933, 0.687, 18.633], [3.721, 2.577, 20.453], [2.304, 7.723, 22.566], [0.891, 9.473, 23.047], [8.807, 0.723, 24.151], [6.734, 7.775, 18.62], [6.601, 6.11, 16.512], [2.717, 9.873, 13.227], [8.838, 3.085, 17.744], [5.064, 9.108, 13.574], [0.291, 7.929, 15.318], [6.903, 2.453, 11.763], [1.94, 4.328, 17.218], [2.749, 9.935, 10.356], [5.646, 9.644, 16.889], [6.379, 2.451, 20.873], [7.564, 0.403, 16.684], [7.419, 4.042, 17.01], [6.148, 2.551, 17.064], [0.897, 2.597, 17.059], [1.164, 5.997, 17.151], [7.813, 6.024, 14.067], [0.641, 9.402, 17.243], [5.215, 6.298, 13.764], [4.862, 7.79, 15.611], [9.2, 0.563, 18.752], [2.54, 0.943, 15.762]]}, "structure_after_r2SCAN": {"cell_angstrom": [10.5, 10.5, 30.0], "elements": "Si O O O O O O O O O Si O Si O O Si Si Si O O O O Si O O O O O Si O O Si O O O Si Si O O O O O O O O Si O Si O O Si Si Si O Si Si Si Si O O Si O O Si O O O Si O O Si O O O Hf Hf Hf O O Hf Hf O O O O Hf O O O Hf O O Hf O O O Hf O O Hf Hf Hf O Hf O O O O Hf O Hf O O O Hf Hf O O O O Hf O Hf O Hf O O O O Hf O O O O O O O Hf O O O O Hf Hf O O La O O La La Nb O O O La Nb O O O La O O La O O", "tags": "1011111110001011000010010010010011111100010010001011111110001100110001112112111111112222111212121212212112212222211121222121221212221121112112221111111111111111111111", "positions_angstrom": [[5.26, 5.182, 12.264], [1.604, 3.578, 8.835], [8.796, 1.737, 9.844], [0.178, 3.062, 10.946], [1.088, 5.49, 20.171], [8.453, 9.624, 10.034], [7.326, 8.273, 12.008], [4.35, 5.822, 11.058], [5.193, 9.37, 10.952], [5.848, 6.997, 9.198], [1.526, 3.075, 7.302], [8.261, 9.441, 5.571], [10.097, 1.584, 10.816], [1.726, 1.472, 7.236], [3.551, 8.132, 17.764], [7.915, 6.744, 16.78], [8.939, 3.014, 6.217], [4.393, 4.19, 7.244], [9.164, 0.213, 7.694], [5.529, 4.785, 6.185], [9.089, 0.206, 14.652], [5.599, 0.946, 6.399], [9.341, 0.075, 6.076], [0.565, 1.884, 13.9], [7.541, 5.536, 7.755], [2.897, 3.779, 6.638], [4.823, 1.848, 11.202], [0.413, 10.182, 5.814], [8.28, 0.438, 9.014], [9.746, 7.618, 11.853], [4.138, 5.215, 8.477], [7.196, 8.347, 6.203], [10.07, 5.74, 13.973], [6.694, 0.256, 12.803], [0.508, 0.438, 10.129], [10.184, 0.569, 13.578], [1.326, 9.622, 9.655], [1.824, 7.461, 12.47], [1.435, 9.415, 8.054], [3.192, 10.084, 6.166], [8.231, 4.339, 5.514], [9.423, 1.087, 12.189], [5.116, 2.912, 7.94], [6.744, 0.899, 8.729], [8.391, 6.958, 9.919], [7.1, 5.345, 6.195], [7.702, 2.66, 7.24], [7.386, 6.855, 8.699], [3.58, 7.754, 9.414], [7.171, 6.848, 5.515], [1.361, 4.029, 10.391], [4.429, 6.369, 9.561], [2.01, 1.971, 14.671], [6.748, 4.778, 11.732], [4.138, 9.266, 9.74], [8.539, 8.232, 10.921], [6.113, 9.343, 12.357], [1.708, 10.411, 6.798], [7.702, 8.119, 7.732], [9.097, 1.572, 5.425], [3.687, 2.664, 12.042], [4.625, 3.788, 12.836], [4.488, 10.1, 8.395], [6.295, 1.896, 7.538], [0.795, 8.182, 10.083], [0.643, 9.809, 13.276], [5.653, 8.899, 6.221], [4.717, 10.113, 6.786], [10.487, 3.394, 6.728], [2.689, 3.606, 11.149], [0.787, 7.112, 11.33], [0.923, 5.59, 10.667], [4.74, 5.679, 23.814], [8.994, 5.608, 19.707], [2.606, 9.672, 16.597], [6.179, 9.182, 22.287], [10.442, 1.968, 18.058], [1.084, 7.402, 18.561], [8.952, 9.154, 19.921], [7.943, 0.495, 19.7], [2.732, 7.479, 19.694], [6.508, 0.456, 18.283], [1.185, 2.113, 20.039], [8.811, 5.287, 17.031], [2.298, 5.681, 23.762], [0.928, 2.181, 22.282], [9.991, 9.181, 23.813], [5.064, 0.432, 21.996], [3.583, 5.701, 19.603], [5.263, 2.221, 18.319], [2.738, 3.458, 14.77], [10.313, 7.431, 21.999], [5.21, 9.244, 18.422], [5.065, 7.43, 22.0], [2.865, 1.708, 13.084], [10.314, 3.932, 21.998], [10.473, 9.155, 18.492], [2.298, 2.181, 23.755], [2.842, 8.396, 15.043], [8.844, 3.929, 23.391], [6.182, 2.181, 22.292], [7.661, 4.039, 19.767], [9.991, 5.68, 23.813], [7.761, 7.393, 19.711], [1.219, 9.321, 20.153], [5.064, 3.93, 21.999], [2.34, 0.428, 21.8], [7.607, 3.552, 14.34], [0.93, 5.682, 22.287], [2.298, 9.184, 23.76], [3.592, 3.928, 23.388], [7.549, 2.184, 23.769], [7.592, 3.926, 21.806], [6.545, 3.834, 18.135], [2.546, 4.007, 19.717], [10.488, 5.781, 18.359], [7.592, 0.436, 21.807], [8.976, 2.346, 19.513], [7.591, 7.43, 21.806], [4.739, 9.18, 23.811], [3.592, 0.429, 23.385], [9.154, 7.491, 17.908], [6.178, 5.68, 22.289], [0.948, 3.909, 18.164], [3.593, 7.429, 23.389], [7.549, 9.184, 23.76], [6.455, 9.062, 20.089], [2.342, 3.932, 21.801], [3.809, 9.24, 19.994], [8.844, 7.43, 23.39], [9.992, 2.179, 23.811], [10.313, 0.43, 21.995], [6.541, 5.731, 20.225], [8.155, 7.669, 15.457], [4.74, 2.178, 23.814], [3.597, 3.666, 17.658], [1.342, 0.347, 18.118], [2.63, 0.521, 19.739], [7.549, 5.682, 23.762], [3.937, 0.411, 18.001], [3.78, 2.292, 19.802], [2.342, 7.43, 21.805], [0.929, 9.181, 22.286], [8.845, 0.43, 23.39], [6.726, 7.421, 17.878], [6.76, 5.621, 15.961], [2.983, 9.738, 13.056], [8.924, 2.675, 16.787], [5.14, 8.825, 13.514], [0.491, 7.569, 14.658], [6.86, 2.41, 12.102], [2.175, 4.057, 16.487], [2.775, 9.949, 10.354], [5.441, 9.342, 16.359], [6.45, 2.195, 20.134], [7.308, 0.176, 15.901], [7.461, 3.704, 16.197], [6.109, 2.253, 16.303], [1.237, 2.33, 16.249], [1.479, 5.754, 16.43], [7.994, 5.959, 13.577], [0.737, 9.038, 16.553], [5.425, 6.168, 13.502], [4.918, 7.302, 15.456], [9.215, 0.276, 17.992], [2.737, 0.585, 15.144]]}, "run_times": ["melt and quench of 2 cells with the learned potential PET-MAD, 64 runs (166 atoms): 2,450 to 6,468 s each on 4 vCPUs (AMD EPYC, Intel Xeon).", "r²SCAN relaxation, 128 runs (166 atoms): 124 to 1,191 s each on 16 vCPUs (AMD EPYC, Intel Xeon).", "HSE06 single point, 4 runs (166 atoms): 526 to 824 s each on 16 vCPUs (AMD EPYC, Intel Xeon)."]}